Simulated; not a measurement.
{"formula": "Cs2KTlCl4", "space_group": "P2/m", "property": "electric field gradients and quadrupole couplings", "method": {"name": "r²SCAN+rVV10", "program": "dft", "known_error": "In our tests on 74 crystals, 83 quadrupole couplings of various elements lay typically 10% from the measured ones, and within 25% four times in five, though small ones can be far off."}, "notes": ["The gradients are for atoms at rest. Vzz is the tensor's principal value of largest size. A coupling is the size of eQVzz/h, for the isotope's tabulated quadrupole moment Q (Stone, IAEA, INDC(NDS)-0833, 2021). A site's number counts its element's sites in the structure's order.", "Spin–orbit coupling is left out, which can move the gradients at and beside Tl. In our tests it moved some heavy elements' by next to nothing, and Bi's in Bi₂Se₃ by over half.", "We haven't compared a gradient at Tl with measurement, so the known error doesn't cover it.", "The remaining notes are on the crystal's structure and ground state.", "Without spin–orbit coupling, the gap in r²SCAN+rVV10 of a halide of Tl or Pb is typically about 10% too narrow.", "With spin–orbit coupling a gap in r²SCAN+rVV10 is usually too narrow, so it needn't be nearer the real one than the gap without."], "structure": {"cell": {"a": 8.077, "b": 4.647, "c": 8.118, "beta": 109.18}, "sites": [["Cs", "1a", 0, 0, 0], ["Cs", "1e", 0.5, 0.5, 0], ["K", "1f", 0, 0.5, 0.5], ["Tl", "1g", 0.5, 0, 0.5], ["Cl", "2m", 0.2368, 0, 0.7225], ["Cl", "2n", 0.2536, 0.5, 0.2751]], "relaxed_in": "r²SCAN+rVV10", "starting_structure": "a calculated one from the Alexandria database"}, "values": {"sites": {"Cs1": {"Vzz_1e21_V_per_m2": -5.07, "asymmetry": 0.05, "isotope": "133Cs", "quadrupole_coupling_size_MHz": 0.42, "highest_NQR_line_MHz": 0.09}, "Cs2": {"Vzz_1e21_V_per_m2": -4.63, "asymmetry": 0.12, "isotope": "133Cs", "quadrupole_coupling_size_MHz": 0.384, "highest_NQR_line_MHz": 0.082}, "K": {"Vzz_1e21_V_per_m2": 0.76, "asymmetry": 0.06, "isotope": "39K", "quadrupole_coupling_size_MHz": 1.11, "highest_NQR_line_MHz": 0.556}, "Tl": {"Vzz_1e21_V_per_m2": 2.96, "asymmetry": 0.34}, "Cl1": {"Vzz_1e21_V_per_m2": 0.84, "asymmetry": 0.23, "Vzz_axis": "along its bonds to Cs and Tl", "isotope": "35Cl", "quadrupole_coupling_size_MHz": 1.66, "highest_NQR_line_MHz": 0.839}, "Cl2": {"Vzz_1e21_V_per_m2": -0.81, "asymmetry": 0.03, "Vzz_axis": "along its bonds to Cs and K", "isotope": "35Cl", "quadrupole_coupling_size_MHz": 1.6, "highest_NQR_line_MHz": 0.802}}}, "ground_state": {"method": "r²SCAN+rVV10", "program": "dft", "energy_above_hull_meV_per_atom": 39, "magnetic_order": "none"}, "notes_on_the_results": {"notes": ["By Löwdin's projections, Cl1's p orbital along the axis of Vzz holds 1.83 electrons, and the two across it 1.88 each on average; Cl2's p orbital along the axis of Vzz holds 1.87 electrons, and the two across it 1.82 each on average. These counts move charge from anions to cations, so they compare only between sites with like neighbours, and to about 0.03 electron. In our tests an imbalance of under 0.2 electron followed the gradient poorly."]}, "run_times": {"this_property": ["r²SCAN+rVV10 single point with electric field gradients (8 atoms, 128 k-points): 31 s on 4 vCPUs (Intel Xeon).", "r²SCAN+rVV10 single point (8 atoms, 128 k-points): 23 s on 4 vCPUs (Intel Xeon).", "Together these used 3.6 vCPU-minutes."]}}